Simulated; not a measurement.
{"material": "monolayer PtSe₂ on Ag(110)", "family": "contacts to monolayer semiconductors", "design": {"channel": "PtSe2", "contact": "Ag", "face": "(110)"}, "system": "monolayer PtSe₂ on Ag(110)", "channel": "PtSe₂", "contact": "Ag", "contact_structure": "fcc", "contact_face": "(110)", "method": "One unstrained sheet on a slab of the contact, relaxed in r²SCAN+rVV10 by our DFT code, with 0.1 eV of Gaussian smearing, from a structure that the learned potential PET-MAD had chosen and relaxed. The Fermi level and the electrostatic potential are from r²SCAN+rVV10 single points in our DFT code. The work of separation is from r²SCAN+rVV10 single points on the whole and its two parts, in our DFT code. The free sheet's HSE06 band edges, from our DFT code, with corrections for spin–orbit coupling and the k-mesh from r²SCAN+rVV10 in VASP 6.6.1 (our patched build), are placed by the electrostatic potential at the sheet's innermost atoms. The values are the cells' weighted mean. The sheet can shift the work function even of this contact's underside, so that is taken from a single point on each bare slab, with the contact's atoms left in place, in r²SCAN+rVV10 in our DFT code. The change in the vacuum level is counted from that bare underside too, so it includes any change that the sheet makes by moving the contact's top atoms.", "check_against_measurements": {"summary": "Against published spectra of 18 monolayers on clean conductors (such as those of Bruix et al.), hole barriers were 0.20 eV off (root mean square, and 0.64 at worst), and the change from one channel to another 0.13 eV off, while three monolayer transistors' electron barriers (Xing et al. and Liu et al.) were 0.16 to 0.63 eV under the calculated ones. The change from one contact to another is much less sure: in those spectra it was 0.23 eV off, no better than predicting no change (0.20), and in devices, mostly of thicker flakes that were calculated as one sheet, it was 0.34 eV off against 0.42, a gain that rests on one laboratory's series, with only 5 of 14 large calculated changes measured at half their size or more. One more measured contact gave no result, as its relaxation didn't settle. A later comparison, with one spectrum each of MoSSe, WSSe, PtTe₂, phosphorene, arsenene and PbI₂ (such as that of Sakano et al.), was worse: their hole barriers were 0.38 eV off (0.73 for phosphorene), and a change of channel 0.41 eV, against 0.73 for predicting none. Beyond those, only the dichalcogenides of Mo and W, PtSe₂, InSe and GaSe were compared. The other properties, the metallic compounds and most of the other contacts weren't.", "properties": {"electron barrier": {"bar": "missed, with an error of 0.23 eV in a change of contact in spectra, against 0.20 for predicting no change, though it met the bar in devices and, over all the spectra, for a change of channel", "least_change_taken_as_resolved": "0.45 eV"}, "hole barrier": {"bar": "missed, with an error of 0.23 eV in a change of contact in spectra, against 0.20 for predicting no change, though it met the bar in devices and, over all the spectra, for a change of channel", "least_change_taken_as_resolved": "0.45 eV"}}, "failed": {"a barrier's change between two contacts, against spectra": "an error in a change of 0.23 eV, against a bar of 0.40 and 0.20 for predicting no change, though it beat that against devices"}}, "limits": "This is an ideal, clean and static contact to an undoped sheet, unlike a metal that is evaporated straight onto one. The free sheet's edges are moved rigidly, which leaves out the contact's screening of the gap and the mixing of their states. Barriers read from transistors can be far lower. Only pure Fe, Co and Ni have spin, and no charge density wave is looked for, though a contact's free top layer can relax into one. A thin slab's work function and the change in its vacuum level swing with its thickness, and the sheet can settle differently on each slab. Here the two slabs' changes are 0.14 eV apart (3.4% of the work function).", "caution": "Some of these results are doubtful; see the notes after them.", "definitions": "The electron barrier is the sheet's conduction edge less the Fermi level, and the hole barrier the Fermi level less its valence edge. The spacing is between the two facing planes of atoms. The work of separation parts the two without letting either relax.", "free_sheet": {"structure": "1T", "lattice_A": [3.684, 3.684], "ionisation_energy_eV": 5.874, "electron_affinity_eV": 4.133}, "values": {"electron_barrier_eV": null, "hole_barrier_eV": null, "work_function_of_slab_underside_eV": 4.185, "vacuum_level_change_on_adding_sheet_eV": 0.572, "rigid_work_of_separation_J_per_m2": 0.9, "spacing_between_outer_planes_A": 2.397}, "cells": [{"contact_thickness": "6 planes", "contact_strains": [0.0279, -0.0266], "area_A2": 94.05, "weight": 0.5, "values": {"electron_barrier_eV": null, "hole_barrier_eV": null, "work_function_of_slab_underside_eV": 4.211, "vacuum_level_change_on_adding_sheet_eV": 0.5, "rigid_work_of_separation_J_per_m2": 0.934, "spacing_between_outer_planes_A": 2.384}, "largest_force_eV_per_A": 0.007, "structure_from_learned_potential": {"cell_A": [[-1.842, 9.572, 0.0], [-9.211, -3.191, 0.0], [0.0, 0.0, 26.321]], "symbols": ["Pt", "Se", "Se", "Pt", "Se", "Se", "Pt", "Se", "Se", "Pt", "Se", "Se", "Pt", "Se", "Se", "Pt", "Se", "Se", "Pt", "Se", "Se", "Pt", "Se", "Se", "Ag", "Ag", "Ag", "Ag", "Ag", "Ag", "Ag", "Ag", "Ag", "Ag", "Ag", "Ag", "Ag", "Ag", "Ag", "Ag", "Ag", "Ag", "Ag", "Ag", "Ag", "Ag", "Ag", "Ag", "Ag", "Ag", "Ag", "Ag", "Ag", "Ag", "Ag", "Ag", "Ag", "Ag", "Ag", "Ag", "Ag", "Ag", "Ag", "Ag", "Ag", "Ag", "Ag", "Ag", "Ag", "Ag", "Ag", "Ag"], "positions_A": [[-15.208, 3.475, 17.974], [-15.195, 5.602, 19.308], [-13.384, 4.533, 16.579], [-17.037, 6.659, 17.964], [-17.051, 8.792, 19.321], [-15.201, 7.728, 16.668], [-11.53, 3.477, 17.936], [-11.507, 5.59, 19.27], [-9.677, 4.531, 16.573], [-13.355, 6.652, 17.944], [-13.351, 8.785, 19.288], [-11.501, 7.698, 16.581], [-15.21, 9.857, 17.971], [-15.206, 11.989, 19.308], [-13.387, 10.907, 16.622], [-7.849, 3.473, 17.975], [-7.853, 5.602, 19.304], [-6.031, 4.554, 16.634], [-9.67, 6.651, 17.933], [-9.684, 8.78, 19.283], [-7.807, 7.742, 16.603], [-11.524, 9.844, 17.934], [-11.541, 11.97, 19.285], [-9.669, 10.914, 16.632], [-4.61, -1.601, 14.216], [-8.517, -0.42, 14.218], [-0.006, 0.007, 14.189], [-3.92, 1.211, 14.123], [-7.823, 2.35, 14.165], [-3.217, 4.018, 14.175], [-7.13, 5.144, 14.199], [-2.56, 6.826, 14.242], [-4.834, 5.992, 12.796], [-6.897, -2.415, 12.793], [-9.449, 4.384, 12.808], [-2.314, -0.795, 12.789], [-6.224, 0.376, 12.772], [-1.605, 2.007, 12.773], [-5.522, 3.194, 12.774], [-0.925, 4.803, 12.78], [-3.224, 3.988, 11.318], [-7.139, 5.185, 11.318], [-7.829, 2.393, 11.318], [-2.533, 6.78, 11.318], [-6.448, 7.977, 11.318], [-11.053, 6.382, 11.318], [-3.915, 1.197, 11.318], [-8.52, -0.399, 11.318], [-1.612, 1.994, 9.854], [-5.527, 3.191, 9.854], [-6.218, 0.399, 9.854], [-10.132, 1.595, 9.854], [-4.836, 5.983, 9.854], [-9.441, 4.387, 9.854], [-2.303, -0.798, 9.854], [-6.908, -2.393, 9.854], [0.0, 0.0, 8.348], [-3.915, 1.197, 8.348], [-4.606, -1.595, 8.348], [-8.52, -0.399, 8.348], [-3.224, 3.988, 8.348], [-7.829, 2.393, 8.348], [-2.533, 6.78, 8.348], [-7.139, 5.185, 8.348], [-9.441, 4.387, 7.0], [-2.303, -0.798, 7.0], [-4.836, 5.983, 7.0], [-6.908, -2.393, 7.0], [-1.612, 1.994, 7.0], [-6.218, 0.399, 7.0], [-10.132, 1.595, 7.0], [-5.527, 3.191, 7.0]]}, "structure_after_dft": {"cell_A": [[-1.842, 9.572, 0.0], [-9.211, -3.191, 0.0], [0.0, 0.0, 26.321]], "symbols": ["Pt", "Se", "Se", "Pt", "Se", "Se", "Pt", "Se", "Se", "Pt", "Se", "Se", "Pt", "Se", "Se", "Pt", "Se", "Se", "Pt", "Se", "Se", "Pt", "Se", "Se", "Ag", "Ag", "Ag", "Ag", "Ag", "Ag", "Ag", "Ag", "Ag", "Ag", "Ag", "Ag", "Ag", "Ag", "Ag", "Ag", "Ag", "Ag", "Ag", "Ag", "Ag", "Ag", "Ag", "Ag", "Ag", "Ag", "Ag", "Ag", "Ag", "Ag", "Ag", "Ag", "Ag", "Ag", "Ag", "Ag", "Ag", "Ag", "Ag", "Ag", "Ag", "Ag", "Ag", "Ag", "Ag", "Ag", "Ag", "Ag"], "positions_A": [[-15.205, 3.467, 17.883], [-15.196, 5.579, 19.226], [-13.383, 4.545, 16.486], [-17.04, 6.656, 17.898], [-17.051, 8.795, 19.243], [-15.204, 7.727, 16.612], [-11.526, 3.478, 17.841], [-11.505, 5.584, 19.174], [-9.666, 4.535, 16.475], [-13.355, 6.655, 17.875], [-13.339, 8.78, 19.222], [-11.504, 7.7, 16.495], [-15.203, 9.859, 17.905], [-15.197, 12.0, 19.211], [-13.382, 10.897, 16.551], [-7.841, 3.468, 17.884], [-7.855, 5.6, 19.204], [-6.02, 4.546, 16.551], [-9.672, 6.653, 17.844], [-9.681, 8.766, 19.204], [-7.804, 7.744, 16.522], [-11.523, 9.841, 17.866], [-11.539, 11.987, 19.193], [-9.668, 10.898, 16.556], [-4.606, -1.593, 14.167], [-8.51, -0.413, 14.173], [-0.004, -0.002, 14.151], [-3.921, 1.205, 14.077], [-7.824, 2.378, 14.12], [-3.218, 4.005, 14.119], [-7.135, 5.169, 14.158], [-2.554, 6.817, 14.21], [-4.833, 5.991, 12.796], [-6.902, -2.407, 12.797], [-9.451, 4.387, 12.819], [-2.308, -0.798, 12.792], [-6.226, 0.382, 12.773], [-1.6, 2.005, 12.787], [-5.527, 3.195, 12.784], [-0.923, 4.804, 12.787], [-3.224, 3.988, 11.334], [-7.139, 5.185, 11.334], [-7.829, 2.393, 11.334], [-2.533, 6.78, 11.334], [-6.448, 7.977, 11.334], [-11.053, 6.382, 11.334], [-3.915, 1.197, 11.334], [-8.52, -0.399, 11.334], [-1.612, 1.994, 9.912], [-5.527, 3.191, 9.912], [-6.218, 0.399, 9.912], [-10.132, 1.595, 9.912], [-4.836, 5.983, 9.912], [-9.441, 4.387, 9.912], [-2.303, -0.798, 9.912], [-6.908, -2.393, 9.912], [0.0, 0.0, 8.433], [-3.915, 1.197, 8.433], [-4.606, -1.595, 8.433], [-8.52, -0.399, 8.433], [-3.224, 3.988, 8.433], [-7.829, 2.393, 8.433], [-2.533, 6.78, 8.433], [-7.139, 5.185, 8.433], [-9.441, 4.387, 7.103], [-2.303, -0.798, 7.103], [-4.836, 5.983, 7.103], [-6.908, -2.393, 7.103], [-1.612, 1.994, 7.103], [-6.218, 0.399, 7.103], [-10.132, 1.595, 7.103], [-5.527, 3.191, 7.103]]}}, {"contact_thickness": "7 planes", "contact_strains": [0.0279, -0.0266], "area_A2": 94.05, "weight": 0.5, "values": {"electron_barrier_eV": null, "hole_barrier_eV": null, "work_function_of_slab_underside_eV": 4.16, "vacuum_level_change_on_adding_sheet_eV": 0.643, "rigid_work_of_separation_J_per_m2": 0.867, "spacing_between_outer_planes_A": 2.41}, "largest_force_eV_per_A": 0.036, "structure_from_learned_potential": {"cell_A": [[-1.842, 9.572, 0.0], [-9.211, -3.191, 0.0], [0.0, 0.0, 27.776]], "symbols": ["Pt", "Se", "Se", "Pt", "Se", "Se", "Pt", "Se", "Se", "Pt", "Se", "Se", "Pt", "Se", "Se", "Pt", "Se", "Se", "Pt", "Se", "Se", "Pt", "Se", "Se", "Ag", "Ag", "Ag", "Ag", "Ag", "Ag", "Ag", "Ag", "Ag", "Ag", "Ag", "Ag", "Ag", "Ag", "Ag", "Ag", "Ag", "Ag", "Ag", "Ag", "Ag", "Ag", "Ag", "Ag", "Ag", "Ag", "Ag", "Ag", "Ag", "Ag", "Ag", "Ag", "Ag", "Ag", "Ag", "Ag", "Ag", "Ag", "Ag", "Ag", "Ag", "Ag", "Ag", "Ag", "Ag", "Ag", "Ag", "Ag", "Ag", "Ag", "Ag", "Ag", "Ag", "Ag", "Ag", "Ag"], "positions_A": [[-15.208, 3.475, 19.429], [-15.194, 5.603, 20.763], [-13.384, 4.534, 18.034], [-17.036, 6.66, 19.419], [-17.05, 8.792, 20.776], [-15.201, 7.728, 18.123], [-11.53, 3.477, 19.391], [-11.506, 5.59, 20.724], [-9.677, 4.531, 18.027], [-13.355, 6.653, 19.399], [-13.35, 8.785, 20.744], [-11.501, 7.699, 18.036], [-15.21, 9.858, 19.426], [-15.206, 11.989, 20.762], [-13.387, 10.907, 18.077], [-7.849, 3.474, 19.43], [-7.853, 5.603, 20.759], [-6.031, 4.555, 18.089], [-9.67, 6.652, 19.388], [-9.683, 8.781, 20.738], [-7.807, 7.743, 18.058], [-11.523, 9.845, 19.389], [-11.541, 11.97, 20.74], [-9.669, 10.915, 18.087], [-4.611, -1.6, 15.673], [-8.517, -0.42, 15.675], [-0.007, 0.007, 15.646], [-3.92, 1.211, 15.578], [-7.823, 2.349, 15.622], [-3.217, 4.018, 15.631], [-7.13, 5.144, 15.656], [-2.56, 6.827, 15.7], [-4.835, 5.992, 14.254], [-6.898, -2.415, 14.25], [-9.449, 4.384, 14.265], [-2.314, -0.796, 14.246], [-6.224, 0.376, 14.228], [-1.604, 2.007, 14.228], [-5.523, 3.194, 14.23], [-0.925, 4.803, 14.236], [-3.224, 3.988, 12.781], [-7.139, 5.185, 12.781], [-7.829, 2.393, 12.781], [-2.533, 6.78, 12.781], [-6.448, 7.977, 12.781], [-11.053, 6.382, 12.781], [-3.915, 1.197, 12.781], [-8.52, -0.399, 12.781], [-1.612, 1.994, 11.296], [-5.527, 3.191, 11.296], [-6.218, 0.399, 11.296], [-10.132, 1.595, 11.296], [-4.836, 5.983, 11.296], [-9.441, 4.387, 11.296], [-2.303, -0.798, 11.296], [-6.908, -2.393, 11.296], [0.0, 0.0, 9.86], [-3.915, 1.197, 9.86], [-4.606, -1.595, 9.86], [-8.52, -0.399, 9.86], [-3.224, 3.988, 9.86], [-7.829, 2.393, 9.86], [-2.533, 6.78, 9.86], [-7.139, 5.185, 9.86], [-9.441, 4.387, 8.334], [-2.303, -0.798, 8.334], [-4.836, 5.983, 8.334], [-6.908, -2.393, 8.334], [-1.612, 1.994, 8.334], [-6.218, 0.399, 8.334], [-10.132, 1.595, 8.334], [-5.527, 3.191, 8.334], [-7.829, 2.393, 7.0], [-2.533, 6.78, 7.0], [-3.224, 3.988, 7.0], [-7.139, 5.185, 7.0], [-9.211, -3.191, 7.0], [-4.606, -1.595, 7.0], [-8.52, -0.399, 7.0], [-3.915, 1.197, 7.0]]}, "structure_after_dft": {"cell_A": [[-1.842, 9.572, 0.0], [-9.211, -3.191, 0.0], [0.0, 0.0, 27.776]], "symbols": ["Pt", "Se", "Se", "Pt", "Se", "Se", "Pt", "Se", "Se", "Pt", "Se", "Se", "Pt", "Se", "Se", "Pt", "Se", "Se", "Pt", "Se", "Se", "Pt", "Se", "Se", "Ag", "Ag", "Ag", "Ag", "Ag", "Ag", "Ag", "Ag", "Ag", "Ag", "Ag", "Ag", "Ag", "Ag", "Ag", "Ag", "Ag", "Ag", "Ag", "Ag", "Ag", "Ag", "Ag", "Ag", "Ag", "Ag", "Ag", "Ag", "Ag", "Ag", "Ag", "Ag", "Ag", "Ag", "Ag", "Ag", "Ag", "Ag", "Ag", "Ag", "Ag", "Ag", "Ag", "Ag", "Ag", "Ag", "Ag", "Ag", "Ag", "Ag", "Ag", "Ag", "Ag", "Ag", "Ag", "Ag"], "positions_A": [[-15.209, 3.47, 19.364], [-15.2, 5.582, 20.706], [-13.385, 4.54, 17.973], [-17.041, 6.655, 19.376], [-17.05, 8.794, 20.717], [-15.207, 7.727, 18.086], [-11.527, 3.477, 19.322], [-11.508, 5.585, 20.656], [-9.67, 4.53, 17.959], [-13.357, 6.654, 19.353], [-13.34, 8.781, 20.694], [-11.509, 7.7, 17.975], [-15.205, 9.86, 19.381], [-15.197, 12.001, 20.691], [-13.38, 10.898, 18.026], [-7.845, 3.472, 19.364], [-7.861, 5.605, 20.684], [-6.02, 4.547, 18.033], [-9.677, 6.652, 19.32], [-9.681, 8.766, 20.68], [-7.809, 7.743, 18.0], [-11.522, 9.843, 19.341], [-11.538, 11.985, 20.672], [-9.665, 10.902, 18.034], [-4.605, -1.594, 15.625], [-8.507, -0.414, 15.621], [-0.004, -0.002, 15.606], [-3.918, 1.201, 15.534], [-7.827, 2.381, 15.574], [-3.226, 4.005, 15.577], [-7.137, 5.167, 15.61], [-2.56, 6.824, 15.656], [-4.835, 5.992, 14.224], [-6.902, -2.41, 14.226], [-9.452, 4.385, 14.241], [-2.31, -0.796, 14.216], [-6.226, 0.381, 14.2], [-1.603, 2.008, 14.213], [-5.527, 3.195, 14.207], [-0.925, 4.801, 14.216], [-3.224, 3.988, 12.771], [-7.139, 5.185, 12.771], [-7.829, 2.393, 12.771], [-2.533, 6.78, 12.771], [-6.448, 7.977, 12.771], [-11.053, 6.382, 12.771], [-3.915, 1.197, 12.771], [-8.52, -0.399, 12.771], [-1.612, 1.994, 11.319], [-5.527, 3.191, 11.319], [-6.218, 0.399, 11.319], [-10.132, 1.595, 11.319], [-4.836, 5.983, 11.319], [-9.441, 4.387, 11.319], [-2.303, -0.798, 11.319], [-6.908, -2.393, 11.319], [0.0, 0.0, 9.919], [-3.915, 1.197, 9.919], [-4.606, -1.595, 9.919], [-8.52, -0.399, 9.919], [-3.224, 3.988, 9.919], [-7.829, 2.393, 9.919], [-2.533, 6.78, 9.919], [-7.139, 5.185, 9.919], [-9.441, 4.387, 8.414], [-2.303, -0.798, 8.414], [-4.836, 5.983, 8.414], [-6.908, -2.393, 8.414], [-1.612, 1.994, 8.414], [-6.218, 0.399, 8.414], [-10.132, 1.595, 8.414], [-5.527, 3.191, 8.414], [-7.829, 2.393, 7.088], [-2.533, 6.78, 7.088], [-3.224, 3.988, 7.088], [-7.139, 5.185, 7.088], [-9.211, -3.191, 7.088], [-4.606, -1.595, 7.088], [-8.52, -0.399, 7.088], [-3.915, 1.197, 7.088]]}}], "notes_on_the_results": {"why_null": "Values of electron_barrier_eV and hole_barrier_eV that aren't known to be sound are left out.", "notes": ["some of the sheet's atoms lie about a bond's length from the contact's, so mixed states may lie in its gap"]}, "run_times": ["starting structure from the learned potential PET-MAD, 2 runs (72 to 80 atoms): 37 s each on 16 vCPUs (AMD EPYC).", "r²SCAN+rVV10 relaxation in our DFT code, 2 runs (72 to 80 atoms): 426 to 516 s each on 16 vCPUs (AMD EPYC, Intel Xeon).", "r²SCAN+rVV10 single point in our DFT code, 2 runs (72 to 80 atoms): 151 to 288 s each on 60 vCPUs (AMD EPYC).", "r²SCAN+rVV10 single points on the whole and its two parts in our DFT code (72 atoms): 177 s on 16 vCPUs (Intel Xeon).", "r²SCAN+rVV10 single points on the whole and its two parts in our DFT code (80 atoms): 398 s on 16 vCPUs (Intel Xeon).", "single point in r²SCAN+rVV10, in our DFT code, 2 runs (48 to 56 atoms): 41 to 62 s each on 16 vCPUs (AMD EPYC)."]}